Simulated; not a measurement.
{"material": "P6/mmm HfB₂(0001) on Pm-3m Fe₄N(111)", "family": "joints between two conductors", "design": {"substrate": "Fe4N", "film": "HfB2", "fit": 1}, "method": "One abrupt interface between two stoichiometric slabs in vacuum, at 0 K, with the film strained to the substrate. Indices are on the axes of each space group's standard setting. Each crystal was relaxed beforehand in r²SCAN+rVV10 in VASP. The learned potential PET-MAD ranked its faces and endings, and with D3 chose the arrangement, and but for magnetic metals and some other magnets set the film's thinning and inner displacements and each slab's far face, which DFT holds as they are. r²SCAN+rVV10 in our DFT code (PAW, 480 eV, dipole correction) relaxed up to 6 Å on each side of the interface, and the same atoms of each slab alone, for up to three pairs of endings. The values are those of the pair with the highest work of separation less the cost of its two cuts, which is the potential's less what the bare slabs gain in DFT.", "check_against_measurements": {"summary": "The works were compared with published values for 30 pairs. The 6 pairs of solid elements, whose values rest on estimated surface energies, were 0.27 J/m² off (root mean square), but the 24 of a metal on a carbide, nitride or boride, mostly measured as liquid drops and then raised by 28% (the median by which the solid metals' calculated surface energies exceed their liquids' measured surface tensions), were 1.3 J/m² too high on average, and their differences hardly beat predicting none (1.15 against 1.26 J/m²). The work functions of 41 faces, nearly all of elements, were 0.31 eV off, and 0.11 eV too low on average. Works between other compounds, and the distance, are unchecked. About a fifth of the library was added after this comparison: most of its magnets, ordered alloys and semimetals, every crystal of over 24 atoms, and those with Pr, Nd or a noble gas.", "properties": {"work of separation": {"bar": "missed, with an error in a change of 1.18 J/m², against a bar of 0.45 and 1.44 for predicting no change", "least_change_taken_as_resolved": "1.45 J/m²"}, "contact potential": {"bar": "missed, with an error in a change of 0.41 eV, against a bar of 0.30 and 0.82 for predicting no change", "least_change_taken_as_resolved": "0.45 eV"}}}, "warnings": ["r²SCAN often makes a magnetic metal's moments too large, as it may Fe₄N's.", "Nothing tests how far the two crystals would react in time, or whether this interface could be grown. Other faces, endings or oxygen contents can give very different values."], "substrate": {"formula": "Fe4N", "space_group": "Pm-3m", "lattice_lengths_A": [3.789, 3.789, 3.789], "face": "(111)", "cells_in_the_ending": 1, "outer_planes_before_relaxing": "N, Fe₄ at 1.1 Å, N at 2.2 Å", "on_the_relaxed_bare_face": "each element's outermost atom lies at a depth of 0.0 Å for N and 1.0 Å for Fe", "bare_work_function_eV": 5.66}, "film": {"formula": "HfB2", "space_group": "P6/mmm", "lattice_lengths_A": [3.133, 3.133, 3.475], "face": "(0001)", "cells_in_the_ending": 1, "outer_planes_before_relaxing": "Hf, B₂ at 1.7 Å", "on_the_relaxed_bare_face": "each element's outermost atom lies at a depth of 0.0 Å for Hf and 1.7 Å for B", "note": "The lattice lengths are the unstrained crystal's, and the bare levels the strained film's.", "bare_work_function_eV": 4.86}, "fit": "3 cells of HfB₂(0001) on 1 of Fe₄N(111), with [01-10] along [10-1], in 24.9 Å² and 66 atoms; the film is strained by −1.2% and −1.2% in the plane and +0.9% along its normal", "values": {"work_of_separation_J_per_m2": 5.5, "shortest_distance_across_A": 2.2, "contact_potential_eV": -0.79}, "standard_errors": {"work_of_separation_J_per_m2": 0.16, "contact_potential_eV": 1.15, "shortest_distance_across_A": 0.09}, "definitions": {"work_of_separation_J_per_m2": "The energy to part the interface into two relaxed slabs, with the film still strained.", "shortest_distance_across_A": "The shortest distance between an atom of the substrate and one of the film.", "contact_potential_eV": "The film's work function less the substrate's, on the bare faces that join.", "standard_errors": "Rough allowances for tied endings, a field in a slab, charge in r²SCAN's bands or a semimetal's gap on the k-mesh. They aren't statistical, and leave out the method's own error."}, "search": ["the learned potential PET-MAD, with D3's dispersion, relaxed 32 placings of 4 pairs of endings, and has a work of separation of 6.59 J/m² for this one", "Fe₄N ends, before relaxing and in one cell of its face, in N, Fe₄ at 1.1 Å, N at 2.2 Å", "HfB₂ ends, before relaxing and in one cell of its face, in Hf, B₂ at 1.7 Å", "the potential has no spin, and was given Cr in place of Fe", "in the search, magnetic Fe₄N kept its bulk's structure throughout"], "other_endings": ["in the same DFT with Fe₄N ending in Fe₄, N at 1.1 Å, Fe₄ at 2.2 Å and HfB₂ ending in B₂, Hf at 1.7 Å, which ranks 0.38 J/m² behind: contact potential +1.51 eV and work of separation 5.18 J/m², with a bare work function of 4.76 eV for Fe₄N, a bare work function of 6.27 eV for HfB₂ and B–Fe nearest across (its joined cell's furthest atom, of B, moved 0.20 Å)", "in the same DFT with Fe₄N ending in Fe₄, N at 1.1 Å, Fe₄ at 2.2 Å, which ranks 0.65 J/m² behind: contact potential +0.11 eV and work of separation 4.86 J/m², with a bare work function of 4.76 eV for Fe₄N and Hf–Fe nearest across (its joined cell's furthest atom, of Fe, moved 0.26 Å)", "another pair of endings ties with the first, in this ranking or in the potential's alone, so its values could have come first"], "bonding": "shortest distance across 2.20 Å (Hf–N, the film's atom first); contacts within 1.17 times their covalent radii and 0.7 Å of both atoms' shortest: Hf–N 12.1 per nm² at 2.20 Å, Hf–Fe 12.1 per nm² at 2.68–2.69 Å", "magnetism": ["bulk Fe₄N is ferromagnetic, with 2.7 to 3.1 µB on Fe and 10.9 µB for each formula unit, which came lowest from 6 collinear starts in VASP's r²SCAN before it was relaxed, by 132 meV for each magnetic atom; longer and non-collinear orders weren't tried, and the real crystal's may differ", "in our DFT code's spheres, which differ from VASP's, its magnetic atoms nearest the interface have 2.3 to 3.0 µB on Fe, against 2.6 to 3.1 µB on Fe at the bare face; inside the slab they have 2.5 to 3.1 µB on Fe", "with spins started as in the bulk, the joined cell has 64.5 µB, and its parts 66.9"], "moments_of_the_structures_atoms_bohr_magnetons": [3.18, 2.8, 2.8, 2.8, 0.05, 3.12, 2.5, 2.5, 2.5, 0.08, 3.11, 2.53, 2.53, 2.53, 0.08, 3.12, 2.53, 2.53, 2.53, 0.07, 3.12, 2.53, 2.53, 2.53, 0.03, 3.0, 2.31, 2.31, 2.32, 0.05, -0.03, -0.03, -0.02, 0.0, -0.0, 0.0, 0.0, 0.0, 0.01, -0.0, -0.0, -0.05, -0.03, -0.03, -0.01, 0.0, -0.0, 0.0, 0.0, 0.0, 0.01, 0.01, -0.0, -0.05, -0.03, -0.03, -0.02, -0.0, -0.0, 0.0, 0.0, 0.0, 0.01, 0.0, -0.0, -0.06], "structure": {"cell_A": [[5.359, 0.0, 0.0], [-2.68, 4.641, 0.0], [0.0, 0.0, 40.32]], "symbols": "Fe Fe Fe Fe N Fe Fe Fe Fe N Fe Fe Fe Fe N Fe Fe Fe Fe N Fe Fe Fe Fe N Fe Fe Fe Fe N B B Hf B B Hf B B Hf B B Hf B B Hf B B Hf B B Hf B B Hf B B Hf B B Hf B B Hf B B Hf", "substrate_atoms": 30, "positions_from_the_learned_potential_A": [[-0.0, 0.0, 7.43], [1.34, 2.32, 7.43], [2.68, 0.0, 7.43], [-1.34, 2.32, 7.43], [-0.0, 3.09, 8.52], [2.68, 1.55, 9.61], [-1.34, 3.87, 9.61], [-0.0, 1.55, 9.61], [1.34, 3.87, 9.61], [-0.0, 0.0, 10.71], [0.0, 3.09, 11.8], [4.02, 0.77, 11.8], [2.68, 3.09, 11.8], [1.34, 0.77, 11.8], [2.68, 1.55, 12.9], [-0.0, 0.0, 13.99], [1.34, 2.32, 13.99], [2.68, 0.0, 13.99], [-1.34, 2.32, 13.99], [0.0, 3.09, 15.08], [2.68, 1.55, 16.18], [-1.34, 3.87, 16.18], [0.0, 1.55, 16.18], [1.34, 3.87, 16.18], [-0.0, 0.0, 17.27], [0.0, 3.09, 18.37], [4.02, 0.77, 18.37], [2.68, 3.09, 18.37], [1.34, 0.77, 18.37], [2.68, 1.55, 19.46], [2.68, 4.64, 32.89], [4.47, 1.54, 32.89], [0.89, 1.55, 31.26], [2.68, 4.64, 29.51], [4.46, 1.55, 29.51], [0.89, 1.55, 27.78], [5.36, 0.0, 26.03], [4.46, 1.55, 26.03], [0.89, 1.55, 24.3], [2.68, 4.64, 22.55], [4.45, 1.54, 22.55], [0.9, 1.59, 20.84], [2.68, 1.55, 32.89], [1.79, 3.09, 32.89], [3.57, 3.09, 31.26], [2.68, 1.55, 29.51], [1.78, 3.09, 29.51], [3.57, 3.1, 27.78], [2.68, 1.55, 26.03], [1.78, 3.1, 26.03], [3.57, 3.1, 24.3], [2.68, 1.55, 22.6], [1.79, 3.09, 22.55], [-1.76, 3.06, 20.84], [-0.0, 3.09, 32.89], [-0.89, 4.64, 32.89], [0.89, 4.64, 31.26], [-0.0, 3.09, 29.51], [-0.89, 4.64, 29.51], [3.57, 0.0, 27.78], [-0.0, 3.1, 26.03], [1.78, 0.0, 26.03], [3.57, 0.0, 24.3], [-0.0, 3.09, 22.57], [1.78, 0.01, 22.55], [0.84, 4.63, 20.84]], "relaxed_positions_A": [[0.0, 0.0, 7.43], [1.34, 2.32, 7.43], [2.68, 0.0, 7.43], [-1.34, 2.32, 7.43], [0.0, 3.09, 8.52], [2.68, 1.55, 9.61], [-1.34, 3.87, 9.61], [0.0, 1.55, 9.61], [1.34, 3.87, 9.61], [0.0, 0.0, 10.71], [0.0, 3.09, 11.8], [4.02, 0.77, 11.8], [2.68, 3.09, 11.8], [1.34, 0.77, 11.8], [2.68, 1.55, 12.9], [-0.0, -0.0, 13.99], [1.33, 2.32, 13.98], [2.68, -0.0, 13.98], [-1.34, 2.33, 13.98], [0.0, 3.09, 15.09], [2.68, 1.55, 16.14], [-1.36, 3.85, 16.17], [0.02, 1.53, 16.17], [1.34, 3.89, 16.18], [0.0, 0.0, 17.32], [0.0, 3.09, 18.31], [4.11, 0.97, 18.36], [2.47, 3.08, 18.36], [1.48, 0.62, 18.34], [2.68, 1.54, 19.49], [2.68, 4.63, 32.89], [4.47, 1.54, 32.88], [0.89, 1.54, 31.26], [2.68, 4.63, 29.5], [4.47, 1.54, 29.5], [0.89, 1.54, 27.77], [5.36, -0.01, 26.02], [4.47, 1.54, 26.02], [0.89, 1.54, 24.28], [2.68, 4.63, 22.51], [4.46, 1.54, 22.51], [0.91, 1.57, 20.79], [2.68, 1.54, 32.89], [1.79, 3.08, 32.88], [3.57, 3.09, 31.26], [2.68, 1.54, 29.5], [1.79, 3.09, 29.5], [3.57, 3.09, 27.77], [2.68, 1.54, 26.02], [1.79, 3.09, 26.02], [3.57, 3.09, 24.28], [2.68, 1.54, 22.57], [1.79, 3.08, 22.51], [-1.77, 3.06, 20.8], [0.0, 3.09, 32.89], [-0.89, 4.63, 32.88], [0.89, 4.63, 31.26], [-0.0, 3.09, 29.5], [-0.89, 4.63, 29.5], [3.57, -0.01, 27.77], [-0.0, 3.09, 26.02], [1.79, -0.01, 26.02], [3.57, -0.01, 24.28], [-0.0, 3.09, 22.53], [1.79, 0.0, 22.51], [0.86, 4.63, 20.8]], "largest_force_eV_per_A": 0.051}, "run_times": ["structure search with the learned potential PET-MAD and D3 (66 atoms): 101 s on 16 vCPUs (Intel Xeon).", "r²SCAN+rVV10 relaxation of a slab in our DFT code, 8 runs (30 to 66 atoms): 42 to 2,284 s each on 16 vCPUs (AMD EPYC, Intel Xeon).", "r²SCAN+rVV10 single point of a slab in our DFT code, 7 runs (30 to 66 atoms): 40 to 6,324 s each on 16 vCPUs (AMD EPYC)."]}